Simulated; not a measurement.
{"formula": "InP", "space_group": "F-43m", "property": "point defect", "of": {"defect": "Cr on In's site"}, "method": {"name": "r²SCAN+rVV10 supercell at one k-point, searched from several starting structures in PBEsol, corrected for its size, and set against HSE06's band edges, with the energies of the states that are stable or nearly so from a larger supercell of 128 atoms", "program": "VASP 6.6.1, with our DFT code for the band edges and the permittivity, and pydefect 0.10.1 for the correction", "known_error": "Twenty-nine levels of Ti to Cu, nearly all in tetrahedral semiconductors, were 0.2 eV from measured ones on average, but both in gaps of over 3.5 eV were 0.8 too high; formation energies were 0.5 eV off for Schottky and Frenkel pairs, nearly all in halides, and a like calculation of neutral oxygen vacancies was 0.8 eV off; those tests had no larger supercell."}, "notes": ["Charges from +3 to −3 were calculated, in a supercell of 54 atoms whose images lie 12.5 Å apart. There, at one mean-value k-point, away from Γ, VASP relaxed 37 defect structures with PBEsol, and then, with r²SCAN+rVV10, the best at each charge that the defect held. A relaxation stops, often at its first step in the second functional, once it is predicted to gain under 4 meV more in the first or 8 meV in the second, and that gain is counted. One that runs out of steps may have up to 50 meV left. The size correction (after Kumagai and Oba) uses a static permittivity of 12.5.", "Where Cr has a partly filled d or f shell, its levels are less sure, since r²SCAN misplaces such a shell.", "Only the nearest neighbours are listed, so longer bonds may be left out."], "caution": "Some of these results are doubtful; see the notes after them.", "values": {"host_band_gap_eV": 1.42, "stable_charges": [1, 0, -1], "transition_levels": [{"charges": "+1/0", "above_valence_band_eV": 0.43, "below_conduction_band_eV": 0.99}, {"charges": "0/-1", "above_valence_band_eV": 1.06, "below_conduction_band_eV": 0.36}], "formation_energy_with_fermi_level_at_valence_band_top_eV": {"+1": 1.18, "0": 1.6, "-1": 2.66, "-2": 4.43}, "formation_energy_with_fermi_level_in_mid_gap_eV": 1.6, "growth_for_these_energies": {"favours_the_defect": "most", "chemical_potentials_from_elements_at_0_K_eV": {"Cr": -0.46, "In": 0.0}, "in_equilibrium_with": ["solid CrP from the Materials Project"]}, "unpaired_electrons": {"+1": 2, "0": 3, "-1": 4}, "capture_of_a_carrier": {"charge_before": 1, "captures": "electron", "zero_phonon_line_eV": 0.99, "relaxation_energy_eV": 0.25, "mean_phonon_energy_meV": 29, "huang_rhys_factor": 8.4, "classical_barrier_to_nonradiative_capture_eV": 0.56, "emission_peak_if_radiative_eV": 0.74, "emission_width_at_300_K_eV": 0.28}}, "measured": ["Measured on InP (F-43m): defect level above the valence band 0.61 eV (for Cr, donor, Cr4+/Cr3+, DLTS and DLOS).", "Measured on InP (F-43m): defect level above the valence band 0.94 eV (for Cr, single acceptor (0/-)).", "Measured on InP (F-43m): defect level above the valence band 0.56 eV (for Cr, donor, substitutional, temperature-dependent Hall effect).", "Measured on InP (F-43m): defect level above the valence band 0.96 eV (for Cr, acceptor, substitutional, PICTS).", "Measured on InP (F-43m): defect level above the valence band 0.56 eV (for Cr, donor, Cr4+/Cr3+, temperature-dependent Hall effect).", "Measured on InP (F-43m): defect level above the valence band 0.96 eV (for Cr, acceptor).", "Measured on InP (F-43m): defect level below the conduction band 0.4 eV (for Cr, deep acceptor).", "Measured on InP (F-43m): defect level below the conduction band 0.39 eV (for Cr, acceptor, isolated substitutional, temperature-dependent resistivity and Hall)."], "structure": {"cell": {"a": 5.886}, "sites": [["In", "4a", 0, 0, 0], ["P", "4c", 0.25, 0.25, 0.25]], "relaxed_in": "r²SCAN+rVV10", "starting_structure": "a measured one from the Crystallography Open Database"}, "ground_state": {"method": "r²SCAN+rVV10", "program": "our DFT code", "energy_above_hull_meV_per_atom": 0, "magnetic_order": "none"}, "notes_on_the_results": {"notes": ["Aligned by the mean electrostatic potential, HSE06's valence-band top lies 0.23 eV below r²SCAN+rVV10's, and its conduction-band bottom 0.12 eV above r²SCAN+rVV10's, whose gap is 1.06 eV with the supercell's settings. Unless it is said below, a deep level stays put while those edges move, so its depth changes by that edge's shift.", "With r²SCAN+rVV10, VASP also relaxed the states that are stable or nearly so in a larger supercell, of 128 atoms whose images lie 16.6 Å apart, and corrected them likewise. That changed their energies by −0.07 eV at +1, +0.05 eV at 0 and +0.07 eV at −1. The results include those changes, while the structures, the relaxation that follows a capture and any other state's energy are the first cell's. Counting from the valence-band top, the first cell alone gave (+1/0) at 0.31 eV; (0/−1) at 1.04 eV. A still larger cell might move (+1/0) by up to as much again, either way.", "At a charge of +1, with two unpaired electrons and 81% of the atoms' spin on one Cr, it has 4 P at 2.34 Å, where In had 4 P at 2.55 Å. At a charge of 0, with three unpaired electrons and 86% of the atoms' spin on one Cr, it has 4 P at 2.38 Å, where In had 4 P at 2.55 Å. At a charge of −1, with four unpaired electrons and 87% of the atoms' spin on one Cr, it has 4 P at 2.39 to 2.42 Å, where In had 4 P at 2.55 Å.", "At a charge of +1 the defect can capture an electron from the conduction-band bottom, which frees 0.99 eV. The atoms then move, by 2.3 amu^½ Å in mass-weighted distance, and give 0.25 eV to phonons, so the emission peaks at 0.74 eV. Of that relaxation, 0.04 eV is the correction for the cell's size, mostly for the ions' polarisation beyond it. The motion and its forces are only those within the cell. By the forces that set off that motion, the phonons' mean energy is 29 meV, and so the Huang–Rhys factor is 8.4. That makes the band 0.20 eV wide at half its height in the cold, and 0.28 eV at 300 K. The two states' parabolas cross 0.56 eV up, which is the classical barrier to capture without light. Any error in HSE06's gap passes into these energies. Stiff modes rule the phonons' mean energy, so the Huang–Rhys factor is a lower bound. This isn't the light of a transition within Cr's own d or f shells, which wasn't calculated. In our tests in GaN, this method's emission peaks were 0.15 to 0.9 eV too low.", "With the Fermi level at the valence-band top, the formation energy is 2.97 eV at a charge of +3 and 8.03 eV at −3. By these runs those charges are never stable, and in a larger cell the defect may not keep them.", "The remaining notes are on the crystal's structure and ground state.", "At its size, the gap in r²SCAN+rVV10 is typically 20 to 40% too narrow, by our tests, and can be under half the real one."]}, "run_times": {"this_property": ["Our DFT code, r²SCAN single point, 2 runs (2 atoms): 2 s (6×6×6 k-mesh) and 3 s (9×9×9 k-mesh) on 4 vCPUs (Intel Xeon).", "Our DFT code, r²SCAN single point with band energies, 3 runs (2 atoms): from 4 s (7×7×7 k-mesh, bands at 4 k-points) to 7 s (6×6×6 k-mesh, bands at 45 k-points) on 4 vCPUs, summing to 17 s.", "Our DFT code, HSE06 single point with band energies (2 atoms, 7×7×7 k-mesh, bands at 2 k-points): 11 s on 16 vCPUs (AMD EPYC).", "Our DFT code, r²SCAN DFPT Γ-point phonons, permittivity and Born charges with their ground state (2 atoms, 432 k-points, 2,000-point k-mesh for the density and further k-points of its own for the field's response): 14 s on 4 vCPUs (AMD EPYC).", "pydefect, finite-size charge corrections, 43 runs: 2 to 6 s each on 4 vCPUs, summing to 1.7 min.", "Its runs, timed or not, include those on the perfect crystal, and any on an element, but not those behind its hull of competing phases."]}}